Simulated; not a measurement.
{"formula": "CsNa8B21O36", "space_group": "I-4", "property": "relaxed structure and formation energy", "method": {"name": "r²SCAN", "program": "dft", "known_error": "On oxides and halides in our tests, it missed measured formation enthalpies by 0.07 eV per atom and volumes by 1% on average. Its competing phases and elements may have used any of our builds. Put on one zero, their energies agreed within 0.13 meV per atom in nine of ten, but about one magnetic run in fifty ended in another state."}, "notes": ["A learned potential took the relaxation's first steps, and DFT finished it. No distortion of lower symmetry was looked for, except any that an order of spins or orbitals brings, so the crystal may be unstable against one.", "The hull is built from a list of measured and predicted phases of these elements, in the same method. Most of those were relaxed by a learned potential and then loosely by DFT, which in a few left the potential's cell as it was.", "A label such as Na1 counts that element's sites, in the structure's order.", "The formation energy is relative to bcc Cs, bcc Na, α-rhombohedral B and O₂ molecules.", "Our list of phases has no other structure of this formula, so none was compared.", "The gap in r²SCAN is typically 20 to 30% too narrow, by our tests."], "structure": {"cell": {"a": 15.045, "c": 6.599}, "sites": [["Cs", "2a", 0, 0, 0], ["Na", "8g", 0.1025, 0.3925, 0.9528], ["Na", "8g", 0.1734, 0.2119, 0.262], ["B", "2c", 0, 0.5, 0.25], ["B", "8g", 0.0177, 0.7851, 0.4811], ["B", "8g", 0.0463, 0.7374, 0.8413], ["B", "8g", 0.0878, 0.6135, 0.0722], ["B", "8g", 0.1044, 0.2131, 0.7226], ["B", "8g", 0.1182, 0.7688, 0.1728], ["O", "8g", 0.0258, 0.4225, 0.3735], ["O", "8g", 0.0414, 0.8021, 0.2892], ["O", "8g", 0.0501, 0.2436, 0.8709], ["O", "8g", 0.0559, 0.6407, 0.8878], ["O", "8g", 0.0708, 0.1952, 0.5305], ["O", "8g", 0.0722, 0.7503, 0.626], ["O", "8g", 0.1034, 0.7909, 0.9629], ["O", "8g", 0.1286, 0.6708, 0.2031], ["O", "8g", 0.193, 0.2024, 0.7541]], "relaxed_in": "r²SCAN", "before_relaxation": {"source": "a calculated one from the Open Quantum Materials Database", "space_group": "I-4", "cell": {"a": 14.875, "c": 6.573}, "sites": [["Cs", "2a", 0, 0, 0], ["Na", "8g", 0.1035, 0.3903, 0.9509], ["Na", "8g", 0.1668, 0.2135, 0.2526], ["B", "2c", 0, 0.5, 0.25], ["B", "8g", 0.0184, 0.7884, 0.48], ["B", "8g", 0.0478, 0.738, 0.8394], ["B", "8g", 0.0887, 0.6117, 0.0698], ["B", "8g", 0.1052, 0.2134, 0.7216], ["B", "8g", 0.1197, 0.7689, 0.1728], ["O", "8g", 0.0229, 0.4208, 0.3759], ["O", "8g", 0.0419, 0.806, 0.2863], ["O", "8g", 0.05, 0.2431, 0.8722], ["O", "8g", 0.0573, 0.6395, 0.8832], ["O", "8g", 0.0714, 0.1922, 0.5296], ["O", "8g", 0.0741, 0.7524, 0.6238], ["O", "8g", 0.1054, 0.7923, 0.9622], ["O", "8g", 0.1281, 0.6698, 0.2048], ["O", "8g", 0.1954, 0.2059, 0.7529]]}}, "values": {"formation_energy_eV_per_atom": -2.552, "energy_above_hull_meV_per_atom": 0, "cohesive_energy_eV_per_atom": 6.21, "band_gap_eV": 5.47, "gap_is_direct": true, "least_direct_gap_eV": 5.47, "density_g_per_cm3": 2.49, "volume_Å3_per_atom": 11.32, "magnetic_order": "none", "dimensions_of_bonding": 3, "is_polar": false, "nearest_neighbours_Å": {"B–O": 1.34, "Na–O": 2.27, "Cs–O": 3.52}, "neighbours": {"Cs": "12 O (4 at 3.52, 4 at 3.59 and 4 at 3.84 Å) [8 more O at 4.40 to 4.51 Å]", "Na1": "6 O at 2.34 to 2.51 Å [1 more O at 3.04 Å]", "Na2": "8 O (5 at 2.27 to 2.51 and 3 at 3.21 to 3.26 Å) [1 more O at 3.37 Å]", "B1, B3 and B6": "4 O at 1.42 to 1.50 Å", "B2, B4 and B5": "3 O at 1.34 to 1.40 Å", "O1, O5 and O9": "2 B at 1.36 to 1.47 Å (119 to 122° apart) and 1 Na at 2.34 to 2.39 Å", "O2": "2 B at 1.34 and 1.48 Å (129° apart) and 1 Cs at 3.59 Å", "O3": "2 B at 1.35 and 1.49 Å (124° apart), 2 Na at 2.43 and 3.21 Å and 1 Cs at 3.84 Å", "O4, O6 and O8": "2 B at 1.36 to 1.50 Å (119 to 124° apart) and 2 Na at 2.34 to 2.51 Å", "O7": "2 B at 1.42 and 1.44 Å (120° apart), 1 Na at 2.27 Å and 1 Cs at 3.52 Å"}, "shortest_distances_of_other_pairs_Å": {"Na–B": 2.91, "Na–Na": 3.56, "Cs–B": 4.01}, "lowest_mixture_of_other_formulas": [{"formula": "Na3B7O12", "space_group": "P-1", "share_of_atoms": 0.667, "formation_energy_eV_per_atom": -2.548, "structure_is_from": "the Materials Project"}, {"formula": "Cs2Na2B10O17", "space_group": "C2/c", "share_of_atoms": 0.235, "formation_energy_eV_per_atom": -2.573, "structure_is_from": "the Materials Project"}, {"formula": "Na2B4O7", "space_group": "P-1", "share_of_atoms": 0.099, "formation_energy_eV_per_atom": -2.533, "structure_is_from": "the Materials Project"}], "energy_above_that_mixture_meV_per_atom": 0}, "notes_on_the_results": {"notes": ["Through its 6 O, Na1 shares edges with 1 Na and 2 B, and corners with 3 Na (Na–O–Na 108 to 115°) and 8 B. Through its 8 O, Na2 shares edges with 1 Na and 4 B, and corners with 3 Na and 8 B. Through its 3 to 4 O, each B shares edges with 0 to 3 Na, and corners with 1 to 5 Na and 3 to 4 B (B–O–B 119 to 129°). That count leaves out Cs.", "No moments survive from a start with parallel spins.", "The band gap is direct, at Γ."]}, "run_times": {"relaxation_and_ground_state": ["The learned potential PET-MAD, first guess at the structure, which DFT may not use (66 atoms): 22 s on 4 vCPUs (AMD EPYC).", "r²SCAN single point, 2 runs (66 atoms): 14 s (48 k-points) and 18 s (24 k-points, spin-polarised) on 16 vCPUs (AMD EPYC).", "r²SCAN relaxation (66 atoms, 24 k-points, 5 steps): 16 s on 16 vCPUs (AMD EPYC).", "r²SCAN single point with band energies, 2 runs (66 atoms, 24 k-points): 14 s (bands at 3 k-points) and 25 s (bands at 38 k-points) on 16 vCPUs (AMD EPYC).", "Together these used 25 vCPU-minutes."]}}